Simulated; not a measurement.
{"formula": "CsBaCrO4", "space_group": "P2_1/m", "property": "Bader charges", "method": {"name": "r²SCAN+U (U = 1 eV on Cr), with Bader's analysis of the density", "program": "our DFT code", "known_error": "In our tests on over 100 crystals, our DFT code's and VASP's mean charges of an element differed by 0.01 e in the median, and by about 0.3 e at most, in perchlorates, where our DFT code's match a calculation with all the electrons."}, "notes": ["A Bader charge is not an oxidation state: in a salt it's usually smaller, and in an alloy it also counts how the atoms share the space.", "Our own script averages the atoms' charges, and gives any maximum of the density on a bond between two like atoms of a non-metal or metalloid to those atoms.", "The remaining notes are on the crystal's structure and ground state.", "r²SCAN+U can choose the wrong magnetic order, or give one to a crystal that really has none."], "caution": "The crystal's structure or ground state is in some doubt; see the notes after the results.", "values": {"mean_charges_e": {"Cs": 0.88, "Ba": 1.61, "Cr": 2.03, "O": -1.13}, "mean_basin_volumes_Å3": {"Cs": 37.4, "Ba": 24.9, "Cr": 7.7, "O": 18.2}}, "structure": {"cell": {"a": 6.403, "b": 5.921, "c": 8.105, "beta": 105.04}, "sites": [["Cs", "2e", 0.2191, 0.25, 0.4411], ["Ba", "2e", 0.2623, 0.25, 0.9455], ["Cr", "2e", 0.7222, 0.25, 0.8183], ["O", "2e", 0.8796, 0.25, 0.0235], ["O", "2e", 0.8975, 0.25, 0.6934], ["O", "4f", 0.4461, 0.5232, 0.2078]], "relaxed_in": "r²SCAN+U (U = 1 eV on Cr)", "starting_structure": "a calculated one from the Alexandria database"}, "ground_state": {"method": "r²SCAN+U", "program": "our DFT code", "energy_above_hull_meV_per_atom": 44, "magnetic_order": "ferromagnetic", "kind_of_order_is_decided_in_this_method": false}, "notes_on_the_results": {"notes": ["The basins leave out 4% of the cell, where the density is under 0.001 electrons per bohr³.", "The remaining notes are on the crystal's structure and ground state.", "The magnetic order is undecided, since the lowest states are too close to rank with confidence.", "The gap depends on the order: in r²SCAN+U and on the same k-points, another state, with opposed spins and no net moment, has a gap that is 0.17 eV wider.", "In our tests on oxides of tetravalent or pentavalent Cr, so narrow a gap in r²SCAN with a U was typically a quarter of HSE06's. So it may be several times too narrow, though the only one that we could set against measurement was too wide."]}, "run_times": {"this_property": ["Our DFT code, r²SCAN+U single point with Bader charges (14 atoms, 160 k-points, spin-polarised): 43 s on 16 vCPUs (Intel Xeon)."]}}